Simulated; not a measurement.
{"formula": "UNiGa", "space_group": "P-62m", "property": "electric field gradients and quadrupole couplings", "method": {"name": "r²SCAN", "program": "our DFT code", "known_error": "In our tests on 74 crystals, none a known magnet or with a U, 83 quadrupole couplings lay typically 10% from the measured ones, but small ones can be far off, and in four salts with nearly degenerate d orbitals Fe's Mössbauer splittings were mostly 1.6 to 3 times too large."}, "notes": ["The gradients are for atoms at rest. Vzz is the tensor's principal value of largest size. A coupling is the size of eQVzz/h, for the isotope's tabulated quadrupole moment Q (Stone, IAEA, INDC(NDS)-0833, 2021). A site's number counts its element's sites in the structure's order.", "Spin–orbit coupling is left out, which can move the gradients at and beside U. In our tests it moved some heavy elements' by next to nothing, and Bi's in Bi₂Se₃ by over half.", "The remaining notes are on the crystal's structure and ground state.", "A partly filled 5f shell has several states in r²SCAN, and a calculation can end in one that is up to 0.1 eV per atom above the lowest, with another gap and another ranking of the magnetic orders. In our tests, r²SCAN's volumes for metals with moments on uranium ran from 4% too small to 7% too large.", "DFT can miss strong correlation in the 5f bands of uranium, so the real states at the Fermi level may be quite different.", "r²SCAN can give a metal moments that are too large, or that the real one lacks, and can choose the wrong order."], "caution": "Some of these results are doubtful; see the notes after them.", "structure": {"cell": {"a": 6.742, "c": 3.962}, "sites": [["U", "3f", 0.4287, 0, 0], ["Ni", "1a", 0, 0, 0], ["Ni", "2d", "1/3", "2/3", 0.5], ["Ga", "3g", 0.7656, 0, 0.5]], "relaxed_in": "r²SCAN", "starting_structure": "a measured one from the Crystallography Open Database"}, "values": {"sites": {"U": {"Vzz_1e21_V_per_m2": null}, "Ni1": {"Vzz_1e21_V_per_m2": -1.16, "asymmetry": 0.25, "isotope": "61Ni", "quadrupole_coupling_size_MHz": 4.55, "highest_NQR_line_MHz": 2.3}, "Ni2": {"Vzz_1e21_V_per_m2": 6.37, "asymmetry": 0.14, "isotope": "61Ni", "quadrupole_coupling_size_MHz": 24.9, "highest_NQR_line_MHz": 12.5}, "Ga": {"Vzz_1e21_V_per_m2": -2.9, "asymmetry": 1.0, "isotope": "69Ga", "quadrupole_coupling_size_MHz": 12.0, "highest_NQR_line_MHz": 6.93}}}, "ground_state": {"method": "r²SCAN", "program": "our DFT code", "energy_above_hull_meV_per_atom": 0, "magnetic_order": "antiferromagnetic"}, "notes_on_the_results": {"notes": ["In 10²¹ V/m², Vzz comes out as +28.0 (asymmetry 0.65) at U. That isn't given as a value, since the f shell may be partly filled, and this calculation can't be relied on for which of its orbitals are filled.", "By Löwdin's projections, Ga's p orbital along the axis of Vzz holds 0.81 electrons, and the two across it 0.75 each on average. These counts move charge from anions to cations, so they compare only between sites with like neighbours, and to about 0.03 electron. In our tests an imbalance of under 0.2 electron followed the gradient poorly.", "The gradient at Ni1 and Ni2 is less sure than the known error says. In our repeats of gradients over 0.3 × 10²¹ V/m² that passed our other checks, our DFT code's and VASP's sizes differed by over a quarter at 17 of 48 sites of Ni and 12 of 44 of Ir, against 4% of all others.", "At Ni1 and Ni2, a coarser mesh of k-points may change the gradient by up to a quarter, or by 0.04 × 10²¹ V/m² where it is small.", "The gradients are those of the magnetic state, whose order, uneven filling of the orbitals or slight distortion can give a site a gradient or an asymmetry that the structure's symmetry forbids. Where it makes a site's atoms differ, the largest is given. Vzz runs from −23.4 to +28.0 at U. An NQR line leaves out the hyperfine field of that order, which would split it.", "Where the asymmetry is near 1, Vzz's sign and axis say little.", "The remaining notes are on the crystal's structure and ground state.", "The ground state's moments on uranium are the spins alone, without the orbital moments that spin–orbit coupling brings. The real moments on uranium, and their order, may be quite different, and in many such metals they vanish.", "In its magnetic order, a distortion strains the crystal by up to 0.4% and shifts atoms by up to 0.03 Å, which is averaged out in the structure that is given.", "Spin–orbit coupling takes the ground state's density of states at the Fermi level from 0.51 to 0.76 per eV per atom. So large a change may come from a sharp peak, and is then unreliable."]}, "run_times": {"this_property": ["Our DFT code, r²SCAN single point with electric field gradients, 2 runs (18 atoms, spin-polarised): 4.9 min (300 k-points) and 9.7 min (576 k-points) on 16 vCPUs (AMD EPYC).", "Our DFT code, r²SCAN single point (18 atoms, 512 k-points, spin-polarised): 8.3 min on 16 vCPUs (AMD EPYC).", "Together these used 6.1 vCPU-hours."]}}